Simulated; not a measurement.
{"formula": "BaAg2Se2", "space_group": "C2/c", "property": "effective masses", "method": {"name": "r²SCAN+rVV10 without spin–orbit coupling or phonons, as the bare bands' conductivity masses, averaged over each edge's carriers at 300 K", "program": "The DFT code and BoltzTraP2 26.3.1", "known_error": "In our tests against HSE06 with spin–orbit coupling, r²SCAN's mean masses were 8% off for the electrons of 12 semiconductors and 13% off for the holes of nine, which were mostly too light."}, "notes": ["A carrier's mass is the harmonic mean over directions.", "The distance to the next band is the least at one k-point, among the states within 0.1 eV of the edge.", "Coordinates of k are in the reciprocal axes of the conventional cell.", "The remaining notes are on the crystal's structure and ground state.", "r²SCAN+rVV10 puts Cu's and Ag's filled d levels too high, so such a compound's gap is typically 0.6 to 1.1 eV too narrow, and can close."], "caution": "The crystal's structure or ground state is in some doubt; see the notes after the results.", "structure": {"cell": {"a": 5.086, "b": 16.735, "c": 6.633, "beta": 96.84}, "sites": [["Ag", "8f", 0.2347, 0.065, 0.1504], ["Ba", "4e", 0, 0.3183, 0.25], ["Se", "4e", 0, 0.6928, 0.25], ["Se", "4e", 0, 0.9354, 0.25]], "relaxed_in": "r²SCAN+rVV10", "starting_structure": "a calculated one from the Alexandria database"}, "values": {"electron_mass_mₑ": 0.27, "electron_masses_by_direction_mₑ": {"along b": 0.17, "at 5° from the normal to the bc plane": 0.28, "at 5° from c": 0.63}, "electron_density_of_states_mass_mₑ": 0.3, "effective_density_of_conduction_states_at_300_K_per_cm3": 4e+18, "conduction_bottom_at": "Γ", "distance_to_the_next_conduction_band_eV": 0.82, "hole_mass_mₑ": 1.0, "hole_masses_by_direction_mₑ": {"at 5° from [101]": 0.46, "along b": 2.5, "at 20° from [10−1]": 2.6}, "hole_density_of_states_mass_mₑ": 2.1, "effective_density_of_valence_states_at_300_K_per_cm3": 7.4e+19, "valence_top_at": "near k = (0.28, 0, −0.3)", "distance_to_the_next_valence_band_eV": 0.33}, "ground_state": {"method": "r²SCAN+rVV10", "program": "dft", "energy_above_hull_meV_per_atom": 55, "magnetic_order": "none"}, "notes_on_the_results": {"notes": ["The remaining notes are on the crystal's structure and ground state.", "The crystal lies 55 meV per atom above another structure of this formula, one built by analogy with a form of BaAg₂Te₂, in space group Pnma."]}, "run_times": {"this_property": ["r²SCAN+rVV10 single point with band energies, 6 runs (10 atoms, 36 k-points): from 8 s (bands at 75 k-points) to 19 s (bands at 320 k-points) on 16 vCPUs (AMD EPYC), summing to 85 s.", "r²SCAN+rVV10 single point with band energies (10 atoms, 36 k-points, bands at 1 k-point): 8 s on 4 vCPUs (AMD EPYC).", "BoltzTraP2, band interpolation and Boltzmann transport (10 atoms, 3 bands, 659 irreducible k-points): 36 s on 4 vCPUs (Intel Xeon).", "Together these used 26 vCPU-minutes."]}}